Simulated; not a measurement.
{"formula": "ScZrNiRu", "space_group": "Pmmm", "property": "electric field gradients and quadrupole couplings", "method": {"name": "r²SCAN", "program": "our DFT code", "known_error": "In our tests on 74 crystals, 83 quadrupole couplings of various elements lay typically 10% from the measured ones, and within 25% four times in five, though small ones can be far off."}, "notes": ["The gradients are for atoms at rest. Vzz is the tensor's principal value of largest size. A coupling is the size of eQVzz/h, for the isotope's tabulated quadrupole moment Q (Stone, IAEA, INDC(NDS)-0833, 2021).", "The gradient at Ni is less sure than the known error says. In our repeats of gradients over 0.3 × 10²¹ V/m² that passed our other checks, our DFT code's and VASP's sizes differed by over a quarter at 17 of 48 sites of Ni and 12 of 44 of Ir, against 4% of all others."], "caution": "Some of these results are doubtful; see the notes after them.", "structure": {"cell": {"a": 3.225, "b": 4.496, "c": 4.537}, "sites": [["Sc", "1a", 0, 0, 0], ["Zr", "1g", 0, 0.5, 0.5], ["Ni", "1f", 0.5, 0.5, 0], ["Ru", "1d", 0.5, 0, 0.5]], "relaxed_in": "r²SCAN", "starting_structure": "a calculated one from the Alexandria database"}, "values": {"sites": {"Sc": {"Vzz_1e21_V_per_m2": -1.69, "asymmetry": 0.87, "Vzz_axis": "along c", "isotope": "45Sc", "quadrupole_coupling_size_MHz": 8.98, "highest_NQR_line_MHz": 1.77}, "Zr": {"Vzz_1e21_V_per_m2": 3.77, "asymmetry": 0.18, "isotope": "91Zr", "quadrupole_coupling_size_MHz": 16.0, "highest_NQR_line_MHz": 4.78}, "Ni": {"Vzz_1e21_V_per_m2": 0.48, "asymmetry": 0.86, "isotope": "61Ni", "quadrupole_coupling_size_MHz": 1.89, "highest_NQR_line_MHz": 1.05}, "Ru": {"Vzz_1e21_V_per_m2": -5.16, "asymmetry": 0.88, "isotope": "101Ru", "quadrupole_coupling_size_MHz": 57.4, "highest_NQR_line_MHz": 15.5}}}, "ground_state": {"method": "r²SCAN", "program": "our DFT code", "energy_above_hull_meV_per_atom": 53, "magnetic_order": "none"}, "notes_on_the_results": {"notes": ["At Zr, Ni and Ru, a coarser mesh of k-points may change the gradient by up to a quarter, or by 0.04 × 10²¹ V/m² where it is small.", "Where the asymmetry is near 1, Vzz's sign and axis say little."]}, "run_times": {"this_property": ["Our DFT code, r²SCAN single point with electric field gradients, 2 runs (4 atoms): 14 s (5,746 k-points) and 28 s (15,300 k-points) on 16 vCPUs (AMD EPYC)."]}}